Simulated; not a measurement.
{"material": "A free film of tetragonal (P4₂/nmc) Hf0.5Zr0.5O2 with (100) faces, 4 layers of cations thick, at its crystal's own lattice, bare", "series": ["A free film of tetragonal (P4₂/nmc) Hf0.5Zr0.5O2 with (100) faces, at its crystal's own lattice, bare. What changes is the thickness.", "A free film of a compound in the phase tetragonal (P4₂/nmc) with (100) faces, 4 layers of cations thick, at its crystal's own lattice, bare. What changes is the compound.", "A free film of Hf0.5Zr0.5O2 with faces that come from the fluorite cube's {110}, 4 layers of cations thick, at its crystal's own lattice, bare. What changes is the phase and its face."], "method": "Plane-wave PAW DFT in VASP 6.6.1, with static nuclei and a 600 eV cutoff, on a neutral periodic film of Hf4Zr4O16 with 14 Å of vacuum and a dipole correction. It was cut from the crystal's r²SCAN+rVV10 structure (indexed on a cell of 3.580, 3.580 and 5.181 Å at 90.0°, 90.0° and 90.0°), with a face of 5.181 × 7.160 Å at 90.0°. Hf and Zr fill alternate planes, which cross the film. Energies are on a 2×1 k-mesh that is shifted off Γ. Levels are on a 2×2 one with Γ, which can miss a band's edge, and so are HSE06's energies, as differences from r²SCAN+rVV10's. One-shot HSE06 is HSE06's energy and levels on r²SCAN+rVV10's orbitals, without self-consistency. There is no vibrational energy, substrate or electrode. The learned potential PET-MAD, with an electrostatic term of ours, relaxed 237 arrangements of a face on 1 cut between the layers of cations, with the inside held, and then 16 whole films. It also relaxed 11 starts made from the forms that like films take at another thickness or strain, in a smaller cell or in a like compound, or from its own with Hf and Zr exchanged. With steps from PET-MAD, r²SCAN+rVV10 relaxed 2 structures, and this is the lowest. The others ended +0.00 eV from it. One that only DFT keeps may have little or no barrier against leaving its phase. No larger cell was searched, and no other phase unless this film or a like one fell into it. Every atom was free, with no symmetry. The other functionals' values are single points on that structure and on its crystal's. By our own marks, a film keeps its phase if at most a twentieth of its middle layers' bonds break, as few are new, and as vectors they lie within 0.3 Å of the crystal's on average, and keep 40% of the differences between their lengths. A bond that moves by over 1.2 Å counts as broken.", "known_errors": ["r²SCAN+rVV10's bare surface energies, as means over Wulff shapes, against 17 measured on oxides, nearly all by calorimetry on powders: 28% off on average (our mark is 25%), and 7 are too large in size; the changes between them are 79% off (mark 50%), and 37 of 49 go the right way. This missed our marks. The measurements disagree too: monoclinic ZrO2 has 3.45 J/m² by its heat of solution (Radha et al., 2009), and 1.93 by that of adsorbing water (Drazin and Castro, 2015).", "r²SCAN+rVV10's shifts of the outer atoms, against 18 from diffraction on TiO2, Al2O3, MgO and ZnO: 64% off on average (our mark is 40%), and 12 are too large in size; 16 of 18 have the right sign. This missed our marks.", "The crystals' ionisation energies in HSE06, one-shot or self-consistent, against 9 from photoemission on oxides and GaN: 7% off on average (our mark is 10%), and 3 are too large in size; the changes between them are 71% off (mark 50%), and 24 of 27 go the right way. This missed our marks.", "A search with twice the effort, from another seed, found a lower form, by over 0.02 J/m², in 0 of 40 bare films that keep their phase. The largest gain was 0.00 J/m², or 0% of their mean surface energy.", "The records give the forms so found, but a film with no such start may have missed as much.", "In PBEsol, Quantum ESPRESSO's energies for each area differ from VASP's by 1.1% on average, in 82 of our bare films.", "On average over the 306 of our bare Hf0.5Zr0.5O2 films that had both, one-shot HSE06 differs from self-consistent HSE06 by 0.2% in the energy for each area, +0.05 eV (+0.6%) in the ionisation energy and +0.13 eV (+2.4%) in the gap."], "doubts": ["Some of these results are doubtful; see the notes after them."], "thickness_at_the_crystal's_density_nm": 0.72, "r²SCAN+rVV10_phase": "Of the 32 bonds that its middle has as cut, it has broken 4, and it has made 0 new. As vectors they lie 0.52 Å from the crystal's, and have 123% of the differences between their lengths. The coordination there is 6.4. So it has left its phase, as it was cut.", "energies": {"about": "The film's energy over that of its crystal, for the area of its two faces, so it's their mean.", "excess_energy_J_per_m2": {"r²SCAN+rVV10": 1.48, "r²SCAN": 1.231, "PBEsol": 1.121, "LDA": 1.353, "one-shot HSE06": 1.096, "HSE06": 1.092, "spread_as_percent_of_the_main_value": 26}, "the_compound's_usual_phase": "monoclinic (P2₁/c)", "the_film's_energy_over_that_phase's_crystal_meV_per_cation": {"r²SCAN+rVV10": 950.9, "r²SCAN": 826.1, "PBEsol": 755.4, "LDA": 867.4, "one-shot HSE06": 759.9, "HSE06": 756.6}, "its_own_crystal's_part_of_that_meV_per_cation": {"r²SCAN+rVV10": 94.5, "r²SCAN": 113.7, "PBEsol": 106.7, "LDA": 84.5, "one-shot HSE06": 125.5, "HSE06": 124.3}}, "r²SCAN+rVV10_stress": {"about": "The film's stress beyond its crystal's, as the mean of its two faces. It's positive where a face would shrink, and x is along the cell's first axis.", "excess_stress_N_per_m": {"xx": -3.81, "yy": 7.19, "xy": -0.03}}, "levels_eV": {"the_top's_vacuum_over_the_bottom's": {"r²SCAN+rVV10": 0.0, "r²SCAN": 0.0, "PBEsol": 0.0, "LDA": 0.0, "HSE06": 0.0}, "about_the_edges": "Against the vacuum beside each face. The film's own edges are its last filled and first empty levels, wherever in the film they lie.", "the_film's_own_edges": {"r²SCAN+rVV10": {"top": {"ionisation_energy": 6.1, "electron_affinity": 2.07}, "bottom": {"ionisation_energy": 6.1, "electron_affinity": 2.07}, "gap": 4.03}, "one-shot HSE06": {"top": {"ionisation_energy": 6.86, "electron_affinity": 1.65}, "bottom": {"ionisation_energy": 6.86, "electron_affinity": 1.64}, "gap": 5.21}, "HSE06": {"top": {"ionisation_energy": 6.8, "electron_affinity": 1.69}, "bottom": {"ionisation_energy": 6.8, "electron_affinity": 1.69}, "gap": 5.11}}}, "r²SCAN+rVV10_structure": {"about": "Coordinations are Hoppe's effective ones, with their weighted bond lengths. An anion's charge is Bader's, with its hydrogens'. A face's anions are those down to 1.2 Å under its outer layer of cations.", "space_group_within_0.05_A": "P-1", "its_cut_leaves_two_like_faces": true, "the_crystal": {"coordination": 6.7, "bond_A": 2.15, "bader_charge_e": 2.68, "anions": ["8 O on 4 cations at 2.22 Å, -1.34 e"]}, "layers_of_cations_from_the_top": {"coordination": [5.6, 6.4, 6.5, 5.6], "bond_A": [2.106, 2.126, 2.126, 2.106], "bader_charge_e": [2.61, 2.63, 2.63, 2.61]}, "spacings_between_them_A": [1.113, 2.613, 1.113], "their_changes_from_the_crystal's_percent": [-37.8, 46.0, -37.8], "each_face's_anions_and_any_foreign_ones_inside": {"top": ["4 O on 3 cations at 2.14 Å, -1.31 e"], "bottom": ["4 O on 3 cations at 2.14 Å, -1.31 e"]}, "cell_A": [[5.181, 0.0, 0.0], [0.0, 7.16, 0.0], [0.0, 0.0, 19.7]], "fractional_positions": {"O": "0.3207 0.5036 0.6437; 0.3170 0.9964 0.6435; 0.8522 0.5027 0.6411; 0.8514 0.9971 0.6402; 0.3750 0.2525 0.5528; 0.3710 0.7475 0.5503; 0.8554 0.2536 0.5433; 0.8522 0.7465 0.5432; 0.6474 0.0035 0.4568; 0.6441 0.4965 0.4567; 0.1286 0.0026 0.4497; 0.1245 0.4976 0.4472; 0.6482 0.7530 0.3598; 0.6474 0.2473 0.3589; 0.1825 0.7537 0.3565; 0.1788 0.2464 0.3563", "Zr": "0.0982 0.2518 0.6234; 0.5871 0.9987 0.5664; 0.9124 0.7514 0.4336; 0.4014 0.4982 0.3766", "Hf": "0.0985 0.7484 0.6222; 0.5896 0.5011 0.5662; 0.9100 0.2489 0.4338; 0.4011 0.0016 0.3778"}}, "notes_on_the_results": {"doubts": ["This film has left the phase that it was cut from, so its values are those of what it became, and its energy for each area isn't that phase's surface energy. "]}, "run_times": ["a crystal's r²SCAN+rVV10 relaxation in VASP, with steps from PET-MAD, 6 runs (12 to 24 atoms): 246 to 776 s each on 16 vCPUs (AMD EPYC, Intel Xeon).", "a search of the faces with the learned potential PET-MAD, 2 runs (24 atoms): 158 to 164 s each on 16 vCPUs (AMD EPYC).", "a film's r²SCAN+rVV10 relaxation in VASP, with steps from PET-MAD, 2 runs (24 atoms): 358 to 1,138 s each on 8 vCPUs (AMD EPYC, Intel Xeon).", "relaxations with the learned potential PET-MAD, 3 runs (24 atoms): 39 to 60 s each on 8 vCPUs (AMD EPYC, Intel Xeon).", "a film's single points in VASP, in r²SCAN+rVV10, r²SCAN, PBEsol and the LDA, with Bader's charges by critic2 (24 atoms): 329 s on 8 vCPUs (AMD EPYC).", "a film's one-shot HSE06 single point in VASP, after one in r²SCAN+rVV10 (24 atoms): 337 s on 16 vCPUs (AMD EPYC).", "a film's HSE06 single point in VASP, after one in r²SCAN+rVV10 (24 atoms): 1,446 s on 16 vCPUs (AMD EPYC).", "a crystal's single points in VASP, in r²SCAN+rVV10, r²SCAN, PBEsol and the LDA, with Bader's charges by critic2 (12 atoms): 167 s on 8 vCPUs (AMD EPYC).", "a crystal's one-shot HSE06 single point in VASP, after one in r²SCAN+rVV10, 3 runs (12 atoms): 121 to 210 s each on 8 vCPUs (AMD EPYC, Intel Xeon).", "a crystal's HSE06 single point in VASP, after one in r²SCAN+rVV10, 3 runs (12 atoms): 929 to 1,375 s each on 32 vCPUs (AMD EPYC).", "a crystal's single points in VASP, in r²SCAN+rVV10, r²SCAN, PBEsol and the LDA, with Bader's charges by critic2, 2 runs (12 atoms): 173 to 322 s each on 16 vCPUs (AMD EPYC)."]}